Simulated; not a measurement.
{"material": "A free film of tetragonal (P4₂/nmc) ZrO2 with (101) faces, 6 layers of cations thick, at its crystal's own lattice, with 2 × (H2O taken up) on each face of the cell, doped with 1 × (1 Ge for Zr) in the cell", "series": ["A free film of tetragonal (P4₂/nmc) ZrO2 with (101) faces, 6 layers of cations thick, at its crystal's own lattice, with both faces ended alike, doped with 1 × (1 Ge for Zr) in the cell. What changes is the ending.", "A free film of a compound in the phase tetragonal (P4₂/nmc) with (101) faces, 6 layers of cations thick, at its crystal's own lattice, with 2 × (H2O taken up) on each face of the cell, doped with 1 × (1 Ge for the host's cation) in the cell. What changes is the compound.", "A free film of ZrO2, 6 layers of cations thick, with 4 in each, at its crystal's own lattice, with 2 × (H2O taken up) on each face of the cell, doped with 1 × (1 Ge for Zr) in the cell. What changes is the phase and its face.", "A free film of tetragonal (P4₂/nmc) ZrO2 with (101) faces, 6 layers of cations thick, at its crystal's own lattice, with 2 × (H2O taken up) on each face of the cell, doped with 1 × (a dopant's neutral group) in the cell. What changes is the dopant."], "method": "Plane-wave PAW DFT in VASP 6.6.1, with static nuclei and a 600 eV cutoff, on a neutral periodic film of Zr23GeO52H8 with 14 Å of vacuum and a dipole correction. It was cut from the crystal's r²SCAN+rVV10 structure (indexed on a cell of 3.595, 3.595 and 5.204 Å at 90.0°, 90.0° and 90.0°), with a face of 7.189 × 7.275 Å at 60.4°. Energies are on a 1×2 k-mesh that is shifted off Γ. Levels are on a 2×2 one with Γ, which can miss a band's edge, and so are HSE06's energies, as differences from r²SCAN+rVV10's. One-shot HSE06 is HSE06's energy and levels on r²SCAN+rVV10's orbitals, without self-consistency. There is no vibrational energy, substrate or electrode. The cell has 24 cation sites, 4 in each layer, so the dopants aren't dilute. At each depth the learned potential PET-MAD, with an electrostatic term of ours, searched their sites and surroundings, from the undoped film's r²SCAN+rVV10 structure. The dopants stay in the named layers of cations, or for an anion beside them, and anything that only balances their charge may lie about a layer further. The middle is only 2 layers under a face's, so it isn't the bulk. It is both central layers, which dopants may share, so the sign of the vacuum's step there can depend on which the search took. The faces' water and hydroxyls start as in the undoped film. Their protons may move, and their O may be replaced or taken, but they weren't otherwise searched again. A vacancy is the undoped film's site that ends empty, so one at an adsorbed water's or hydroxyl's place means that this has filled the vacancy in the lattice. r²SCAN+rVV10 relaxed the lowest few, with every atom free and steps from PET-MAD, and the other functionals' values are single points on the lowest that keeps the phase, or failing that the lowest. For the solution energy the undoped film takes up 1 cation of rutile GeO2 and gives off 1 cation of monoclinic ZrO2. By our own mark, a doped film keeps its phase if the bonds of the half of its cations that lie furthest from the dopants are, as vectors, within 0.16 Å of the undoped film's on average.", "known_errors": ["r²SCAN+rVV10's segregation energies, against 4 estimated from annealed surfaces (Y in ZrO2 and Al2O3, Ca in MgO and Mg in Al2O3): 143% off on average (our mark is 50%), and 3 are too large in size; 4 of 4 have the right sign. This missed our marks. Their trends across dopants, and the solution energies, are unchecked.", "The crystals' ionisation energies in HSE06, one-shot or self-consistent, against 9 from photoemission on oxides and GaN: 7% off on average (our mark is 10%), and 3 are too large in size; the changes between them are 71% off (mark 50%), and 24 of 27 go the right way. This missed our marks.", "A search with twice the effort, from another seed, found a lower form, by over 0.05 eV a cell, in 3 of 35 of the dopants' depths that keep their phase. The largest gain was 1.05 eV a cell, or 70% of their mean solution energy.", "With hydrogen on the faces, the levels depend on which of several nearly tied arrangements is lowest. In 33 of our first 94 watered films with several forms, those within 0.1 eV of each other differed by over 0.5 eV in the vacuum's step, and by up to 1.9 eV, or 30% of an ionisation energy.", "In PBEsol, Quantum ESPRESSO's energies for each area differ from VASP's by 1.1% on average, in 82 of our bare films.", "On average over the 319 of our bare ZrO2 films that had both, one-shot HSE06 differs from self-consistent HSE06 by 0.2% in the energy for each area, +0.05 eV (+0.6%) in the ionisation energy and +0.12 eV (+2.4%) in the gap.", "A dopant's own empty level may be further off. One-shot gaps are wider than self-consistent ones by 10% in TiO2, 32% in CeO2, and within 5% of them in our other compounds that had both.", "A doped film often has several nearly tied forms, and which is lowest can change the vacuum's step by 1 eV, or as much as its whole size."], "thickness_at_the_crystal's_density_nm": 1.77, "segregation_energy_eV_per_Ge": {"about": "The film's energy with the dopants there, over that with them in its middle.", "in the top layer": {"r²SCAN+rVV10": -0.481, "r²SCAN": -0.466, "PBEsol": -0.516, "LDA": -0.589, "one-shot HSE06": -0.458, "methods_agree_on_the_sign": "yes"}, "in the second layer": {"r²SCAN+rVV10": -0.307, "r²SCAN": -0.268, "PBEsol": -0.48, "LDA": -0.693, "one-shot HSE06": -0.38, "methods_agree_on_the_sign": "yes"}}, "about_the_edges": "Against the vacuum beside each face. The film's own edges are its last filled and first empty levels, wherever in the film they lie.", "the_undoped_film's_own_edges_eV": {"r²SCAN+rVV10": {"top": {"ionisation_energy": 6.88, "electron_affinity": 2.27}, "bottom": {"ionisation_energy": 6.88, "electron_affinity": 2.27}, "gap": 4.61}, "one-shot HSE06": {"top": {"ionisation_energy": 7.69, "electron_affinity": 1.78}, "bottom": {"ionisation_energy": 7.69, "electron_affinity": 1.78}, "gap": 5.9}}, "about_the_sites": "Coordinations are Hoppe's effective ones, with their weighted bond lengths, and charges are Bader's.", "with_the_dopants": {"in the top layer": {"search": "PET-MAD relaxed 367 starts, of which 0 left the phase, and r²SCAN+rVV10 relaxed 3. Of PET-MAD's starts, 5 came from the forms that like dopants or hosts take. The others ended +0.08 and +0.11 eV from this one.", "r²SCAN+rVV10_change_in_the_bonds_far_from_them_A": 0.01, "that_change_in_each_layer_from_the_top_A": [0.35, 0.08, 0.02, 0.01, 0.01, 0.0], "solution_energy_eV_per_Ge": {"r²SCAN+rVV10": -0.069, "r²SCAN": -0.087, "PBEsol": -0.239, "LDA": -0.232, "one-shot HSE06": -0.107, "methods_agree_on_the_sign": "yes"}, "change_from_the_undoped_film_in_the_top's_vacuum_over_the_bottom's_eV": {"r²SCAN+rVV10": 0.34, "r²SCAN": 0.34, "PBEsol": 0.32, "LDA": 0.34}, "the_film's_own_edges_eV": {"r²SCAN+rVV10": {"top": {"ionisation_energy": 7.15, "electron_affinity": 2.6}, "bottom": {"ionisation_energy": 6.81, "electron_affinity": 2.25}, "gap": 4.55}, "one-shot HSE06": {"top": {"ionisation_energy": 7.98, "electron_affinity": 2.11}, "bottom": {"ionisation_energy": 7.64, "electron_affinity": 1.77}, "gap": 5.87}}, "r²SCAN+rVV10_sites": [{"what": "Ge", "depth_under_the_top_layer_A": 0.29, "coordination": 5.5, "bond_A": 1.897, "bader_charge_e": 2.5}]}, "in the second layer": {"search": "PET-MAD relaxed 420 starts, of which 0 left the phase, and r²SCAN+rVV10 relaxed 3. Of PET-MAD's starts, 8 came from the forms that like dopants or hosts take. The others ended +0.05 and +0.05 eV from this one.", "r²SCAN+rVV10_change_in_the_bonds_far_from_them_A": 0.03, "that_change_in_each_layer_from_the_top_A": [0.5, 0.28, 0.15, 0.05, 0.02, 0.02], "solution_energy_eV_per_Ge": {"r²SCAN+rVV10": 0.104, "r²SCAN": 0.112, "PBEsol": -0.202, "LDA": -0.336, "one-shot HSE06": -0.029, "methods_agree_on_the_sign": "no"}, "change_from_the_undoped_film_in_the_top's_vacuum_over_the_bottom's_eV": {"r²SCAN+rVV10": 0.25, "r²SCAN": 0.25, "PBEsol": 0.23, "LDA": 0.24}, "the_film's_own_edges_eV": {"r²SCAN+rVV10": {"top": {"ionisation_energy": 7.07, "electron_affinity": 2.49}, "bottom": {"ionisation_energy": 6.82, "electron_affinity": 2.25}, "gap": 4.57}, "one-shot HSE06": {"top": {"ionisation_energy": 7.85, "electron_affinity": 2.0}, "bottom": {"ionisation_energy": 7.6, "electron_affinity": 1.75}, "gap": 5.85}}, "r²SCAN+rVV10_sites": [{"what": "Ge", "depth_under_the_top_layer_A": 2.97, "coordination": 4.0, "bond_A": 1.799, "bader_charge_e": 2.46}]}, "in the middle": {"search": "PET-MAD relaxed 179 starts, of which 0 left the phase, and r²SCAN+rVV10 relaxed 2. Of PET-MAD's starts, 5 came from the forms that like dopants or hosts take. The others ended +0.00 eV from this one.", "r²SCAN+rVV10_change_in_the_bonds_far_from_them_A": 0.05, "that_change_in_each_layer_from_the_top_A": [0.07, 0.05, 0.13, 0.22, 0.12, 0.01], "solution_energy_eV_per_Ge": {"r²SCAN+rVV10": 0.411, "r²SCAN": 0.379, "PBEsol": 0.277, "LDA": 0.357, "one-shot HSE06": 0.351, "methods_agree_on_the_sign": "yes"}, "change_from_the_undoped_film_in_the_top's_vacuum_over_the_bottom's_eV": {"r²SCAN+rVV10": 0.01, "r²SCAN": 0.01, "PBEsol": 0.01, "LDA": 0.01}, "the_film's_own_edges_eV": {"r²SCAN+rVV10": {"top": {"ionisation_energy": 6.88, "electron_affinity": 2.21}, "bottom": {"ionisation_energy": 6.88, "electron_affinity": 2.2}, "gap": 4.68}, "one-shot HSE06": {"top": {"ionisation_energy": 7.66, "electron_affinity": 1.71}, "bottom": {"ionisation_energy": 7.65, "electron_affinity": 1.7}, "gap": 5.95}}, "r²SCAN+rVV10_sites": [{"what": "Ge", "depth_under_the_top_layer_A": 8.94, "coordination": 4.0, "bond_A": 1.809, "bader_charge_e": 2.46}]}}, "r²SCAN+rVV10_structure_with_the_dopants_in_the_top_layer": {"cell_A": [[7.189, 0.0, 0.0], [3.595, 6.325, 0.0], [0.0, 0.0, 34.3]], "fractional_positions": {"H": "0.4154 0.1686 0.7964; 0.9879 0.0250 0.7706; 0.6542 0.3061 0.7592; 0.0399 0.3063 0.7592; 0.4925 0.0155 0.2218; 0.9926 0.0156 0.2218; 0.0660 0.3678 0.2036; 0.5659 0.3679 0.2036", "O": "0.4741 0.0515 0.7785; 0.9218 0.1568 0.7565; 0.5095 0.3812 0.7478; 0.1095 0.3814 0.7478; 0.6201 0.7600 0.7246; 0.1107 0.7792 0.7237; 0.7444 0.0181 0.6964; 0.2377 0.0183 0.6964; 0.8113 0.3775 0.6898; 0.2938 0.4129 0.6861; 0.4425 0.6425 0.6525; 0.9154 0.6425 0.6525; 0.9724 0.0554 0.6442; 0.4646 0.0711 0.6394; 0.0971 0.2978 0.6095; 0.6054 0.2978 0.6095; 0.1399 0.7207 0.6004; 0.6384 0.7236 0.5992; 0.2694 0.9577 0.5652; 0.7730 0.9577 0.5652; 0.3087 0.3831 0.5565; 0.8072 0.3860 0.5560; 0.4412 0.6163 0.5223; 0.9431 0.6163 0.5223; 0.9780 0.0443 0.5131; 0.4779 0.0445 0.5131; 0.6113 0.2778 0.4787; 0.1111 0.2778 0.4787; 0.6477 0.7052 0.4697; 0.1471 0.7064 0.4693; 0.2819 0.9375 0.4356; 0.7812 0.9375 0.4356; 0.3179 0.3645 0.4265; 0.8180 0.3644 0.4265; 0.9504 0.5998 0.3920; 0.4502 0.5998 0.3920; 0.9883 0.0241 0.3827; 0.4881 0.0245 0.3826; 0.6225 0.2559 0.3498; 0.1223 0.2559 0.3498; 0.6596 0.6813 0.3398; 0.1596 0.6813 0.3398; 0.7901 0.9202 0.3044; 0.2902 0.9201 0.3044; 0.3316 0.3375 0.2938; 0.8315 0.3376 0.2937; 0.9630 0.5746 0.2614; 0.4629 0.5746 0.2614; 0.5089 0.9832 0.2493; 0.0088 0.9832 0.2493; 0.1366 0.2285 0.2147; 0.6365 0.2286 0.2147", "Zr": "0.4348 0.1305 0.7227; 0.4323 0.6313 0.7111; 0.9367 0.6316 0.7111; 0.7843 0.4317 0.6280; 0.2887 0.4230 0.6272; 0.2867 0.9367 0.6248; 0.7770 0.9367 0.6248; 0.1259 0.7487 0.5405; 0.6264 0.7479 0.5393; 0.6239 0.2540 0.5386; 0.1227 0.2539 0.5386; 0.9664 0.0679 0.4533; 0.4660 0.0686 0.4532; 0.4631 0.5738 0.4519; 0.9638 0.5738 0.4519; 0.8086 0.3836 0.3671; 0.3085 0.3837 0.3670; 0.3024 0.8958 0.3645; 0.8024 0.8958 0.3645; 0.6534 0.6937 0.2815; 0.1533 0.6938 0.2815; 0.1441 0.2125 0.2731; 0.6441 0.2125 0.2731", "Ge": "0.9554 0.0896 0.7035"}}, "run_times": ["a crystal's r²SCAN+rVV10 relaxation in VASP, with steps from PET-MAD, 2 runs (12 atoms): 274 to 305 s each on 16 vCPUs (AMD EPYC).", "a search of the faces with the learned potential PET-MAD, 4 runs (72 to 84 atoms): 197 to 737 s each on 16 vCPUs (AMD EPYC, Intel Xeon).", "a film's r²SCAN+rVV10 relaxation in VASP, with steps from PET-MAD, 18 runs (72 to 84 atoms): 949 to 2,530 s each on 16 vCPUs (AMD EPYC, Intel Xeon).", "a search of the dopants' sites with the learned potential PET-MAD, 10 runs (84 atoms): 168 to 1,376 s each on 32 vCPUs (AMD EPYC, Intel Xeon).", "a search of the dopants' sites with the learned potential PET-MAD, 8 runs (84 atoms): 38 to 129 s each on 8 vCPUs (AMD EPYC, Intel Xeon).", "a film's single points in VASP, in r²SCAN+rVV10, r²SCAN, PBEsol and the LDA, with Bader's charges by critic2, 4 runs (84 atoms): 2,197 to 2,969 s each on 16 vCPUs (AMD EPYC).", "a film's one-shot HSE06 single point in VASP, after one in r²SCAN+rVV10, 4 runs (84 atoms): 1,817 to 2,350 s each on 32 vCPUs (AMD EPYC, Intel Xeon).", "a crystal's single points in VASP, in r²SCAN+rVV10, r²SCAN, PBEsol and the LDA, with Bader's charges by critic2, 2 runs (6 to 12 atoms): 253 to 263 s each on 8 vCPUs (AMD EPYC).", "a crystal's one-shot HSE06 single point in VASP, after one in r²SCAN+rVV10, 3 runs (6 to 12 atoms): 197 to 312 s each on 8 vCPUs (AMD EPYC).", "a crystal's r²SCAN+rVV10 relaxation in VASP, with steps from PET-MAD (6 atoms): 334 s on 8 vCPUs (AMD EPYC).", "a crystal's single points in VASP, in r²SCAN+rVV10, r²SCAN, PBEsol and the LDA, with Bader's charges by critic2 (12 atoms): 179 s on 16 vCPUs (AMD EPYC)."]}